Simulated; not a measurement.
{"formula": "Sr2MnCu3Ge4", "space_group": "P-4m2", "property": "Bader charges", "method": {"name": "r²SCAN, with Bader's analysis of the density", "program": "our DFT code", "known_error": "In our tests on over 100 crystals, our DFT code's and VASP's mean charges of an element differed by 0.01 e in the median, and by about 0.3 e at most, in perchlorates, where our DFT code's match a calculation with all the electrons."}, "notes": ["Sites are numbered by element in the order of the structure's list, and are given only where an element's atoms differ by 0.05 e or more.", "A Bader charge is not an oxidation state: in a salt it's usually smaller, and in an alloy it also counts how the atoms share the space.", "Our own script averages the atoms' charges, and gives any maximum of the density on a bond between two like atoms of a non-metal or metalloid to those atoms.", "Electrons between the atoms, as in an electride, count as an atom's unless the density has a maximum there.", "The remaining notes are on the crystal's structure and ground state.", "r²SCAN can give a metal moments that are too large, or that the real one lacks, and can choose the wrong order."], "values": {"mean_charges_e": {"Sr": 1.38, "Mn": 0.52, "Cu": -0.26, "Ge": -0.62}, "charges_of_unlike_sites_e": {"Cu1": -0.19, "Cu2": -0.29, "Ge1": -0.33, "Ge2": -0.34, "Ge3": -0.91}, "mean_basin_volumes_Å3": {"Sr": 18.0, "Mn": 14.8, "Cu": 16.3, "Ge": 22.3}}, "structure": {"cell": {"a": 4.261, "c": 10.403}, "sites": [["Sr", "2g", 0, 0.5, 0.2528], ["Mn", "1a", 0, 0, 0], ["Cu", "1b", 0.5, 0.5, 0], ["Cu", "2g", 0, 0.5, 0.6275], ["Ge", "1c", 0.5, 0.5, 0.5], ["Ge", "1d", 0, 0, 0.5], ["Ge", "2g", 0, 0.5, 0.8696]], "relaxed_in": "r²SCAN", "starting_structure": "a calculated one from the Alexandria database"}, "ground_state": {"method": "r²SCAN", "program": "our DFT code", "energy_above_hull_meV_per_atom": 39, "magnetic_order": "antiferromagnetic"}, "run_times": {"this_property": ["Our DFT code, r²SCAN single point with Bader charges (20 atoms, 256 k-points, spin-polarised): 49 s on 16 vCPUs (AMD EPYC)."]}}